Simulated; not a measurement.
{"formula": "CsTlAg2I4", "space_group": "I222", "property": "refractive index and optical absorption", "method": {"name": "r²SCAN with spin–orbit coupling, by independent particles, with the shift that would give HSE06's gap without the coupling, and without excitons, local fields or phonons", "program": "dft", "known_error": "In our tests it missed 15 measured gaps of compounds of Tl, Pb or Bi by 0.4 eV on average, mostly too low, and eight refractive indices were 4% too high."}, "notes": ["Each transition is smeared by 0.1 eV, which limits how well an onset is placed.", "In our tests on five halides of Tl or Pb, HSE06's gap with the coupling was 0.4 to 1.0 eV narrower than the measured one.", "The remaining notes are on the crystal's structure and ground state.", "r²SCAN+rVV10 puts Cu's and Ag's filled d levels too high, so such a compound's gap is typically 1 to 2 eV too narrow, and can close."], "values": {"refractive_index_at_long_wavelengths": 2.14, "electronic_permittivity": 4.57, "refractive_index_at_589_nm": 2.27, "refractive_index_at_589_nm_by_polarisation": {"along a": 2.35, "along b": 2.28, "along c": 2.18}, "birefringence_at_long_wavelengths": 0.148, "birefringence_at_589_nm": 0.168, "abbe_number": 11, "onset_of_direct_absorption_at_1_per_μm_eV": 3.25, "onset_above_band_gap_eV": 0.17, "onset_of_direct_absorption_at_10_per_μm_eV": 3.5, "direct_absorption_at_589_nm_per_μm": 0, "efficiency_of_an_ideal_solar_cell_0.5_μm_thick_by_direct_absorption_percent": 2.8}, "structure": {"cell": {"a": 8.441, "b": 8.79, "c": 8.699}, "sites": [["Cs", "2a", 0, 0, 0], ["Tl", "2c", 0, 0, 0.5], ["Ag", "4j", 0, 0.5, 0.1689], ["I", "8k", 0.2266, 0.2955, 0.7852]], "relaxed_in": "r²SCAN+rVV10", "starting_structure": "a calculated one from the Alexandria database"}, "ground_state": {"method": "r²SCAN+rVV10", "program": "dft", "energy_above_hull_meV_per_atom": 75, "magnetic_order": "none"}, "notes_on_the_results": {"notes": ["Every transition is moved up by 0.51 eV, which without the coupling would make the least direct gap 3.44 eV, as in HSE06. The coupling narrows r²SCAN's least direct gap by 0.36 eV, to 2.56 eV, which the shift makes 3.07 eV. The band gap is taken as 3.07 eV too, since the change in r²SCAN's would leave the one in HSE06 at 3.08 eV, above that direct gap.", "The polarisations' onsets lie close together: their spread, from where one reaches 1 per μm to where all do, is 0.05 eV.", "Up to 10 eV, the mean ε₂, smoothed by 0.1 eV, has peaks of 5.2 at 4.1 eV and 4.3 at 8.1 eV.", "Sunlight (AM1.5G) offers 1.5 mA/cm² above the band gap of 3.07 eV, of which a film 500 nm thick on a mirror, with no reflection at its front, absorbs 1.1. With only the radiative loss of a perfect absorber with that gap, a film's efficiency would be 2.8%.", "Without the coupling, by the same functional and shift, absorption would reach 1 per μm at 3.44 eV, which is 0.27 eV above its band gap of 3.17 eV; the spread between polarisations would be 0.10 eV; the index at 589 nm would be 2.23; the Abbe number would be 12.6; a film's efficiency would be 1.3%."]}, "run_times": {"this_property": ["r²SCAN single point, 2 runs (8 atoms): 13 s (3×3×3 k-mesh) and 20 s (108 k-points) on 4 vCPUs (Intel Xeon).", "r²SCAN single point with band energies, 2 runs (8 atoms, 3×3×3 k-mesh): 15 s (bands at 8 k-points) and 42 s (bands at 54 k-points) on 4 vCPUs (Intel Xeon).", "HSE06 single point with band energies (8 atoms, 3×3×3 k-mesh, bands at 5 k-points): 22 s on 16 vCPUs (Intel Xeon).", "r²SCAN+SOC single point with band energies (8 atoms, 3×3×3 k-mesh, with a search for the band edges over many further k-points): 11 s on 16 vCPUs (Intel Xeon).", "r²SCAN+SOC single point with independent-particle optics (8 atoms, 4×4×4 k-mesh, 12×12×12 k-mesh for the optics, 238 bands): 13 min on 16 vCPUs (Intel Xeon).", "r²SCAN single point with independent-particle optics (8 atoms, 4×4×4 k-mesh, 12×12×12 k-mesh for the optics, 119 bands): 96 s on 16 vCPUs (Intel Xeon).", "r²SCAN single point with independent-particle optics (8 atoms, 4×4×4 k-mesh, 119 bands, k·p interpolation between the k-points): 93 s on 4 vCPUs (Intel Xeon).", "Together these used 4.3 vCPU-hours."]}}